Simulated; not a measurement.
{"material": "amorphous W₆₄Ta₂₄Cu₁₂", "nominal_atomic_percent": {"Cu": 12.0, "Ta": 24.0, "W": 64.0}, "how_its_cells_were_made": "The learned potential PET-MAD-S 1.6 cooled 6 melts of about 100 atoms (starting temperature 3000 to 3400 K) at 24 to 210 K/ps, with its pressure corrected to DFT's, to 45% of their starting temperature, and then to 300 K in a few ps. VASP, in r²SCAN at one k-point, without spin, then relaxed each glass's atoms and volume at 0 K. So fast a quench leaves more disorder than a real glass has, and the composition may really crystallise or unmix.", "cell": "Number 1 of 5. One cell's values scatter about the glass's.", "atoms_in_the_cell": {"Cu": 12, "Ta": 24, "W": 64}, "structure": {"method": "A learned potential's quench, relaxed in r²SCAN by VASP.", "cubic_cell_side_angstrom": 11.803, "positions_angstrom": {"Cu": [[9.61, 4.51, 7.85], [3.21, 0.39, 1.22], [10.11, 3.83, 5.57], [1.68, 10.5, 5.8], [6.94, 5.92, 3.34], [8.94, 6.67, 7.22], [5.21, 0.41, 3.22], [7.6, 0.85, 4.47], [9.97, 1.83, 6.98], [5.48, 10.92, 11.33], [1.43, 0.02, 10.64], [6.4, 6.96, 7.62]], "Ta": [[8.04, 3.58, 4.02], [11.53, 5.6, 0.48], [3.69, 1.17, 10.6], [10.91, 3.67, 2.68], [6.35, 10.18, 4.44], [11.74, 4.23, 9.69], [1.82, 7.65, 1.07], [7.6, 2.63, 7.05], [1.92, 5.42, 7.87], [6.81, 6.01, 11.8], [2.25, 5.29, 11.06], [2.19, 0.72, 7.97], [7.98, 7.45, 9.48], [4.65, 6.04, 9.66], [0.37, 6.3, 3.61], [10.3, 1.44, 4.42], [1.07, 10.62, 1.33], [8.89, 5.16, 1.67], [2.16, 7.82, 9.66], [11.09, 7.02, 9.18], [4.08, 0.12, 5.92], [1.95, 4.6, 2.21], [5.61, 2.45, 5.15], [8.15, 0.23, 11.49]], "W": [[6.61, 1.36, 9.68], [2.9, 9.82, 7.87], [2.6, 6.13, 5.36], [7.19, 8.99, 11.76], [2.67, 11.35, 3.6], [9.56, 6.13, 4.4], [11.42, 5.98, 6.5], [6.07, 3.71, 1.98], [3.74, 9.1, 5.02], [3.88, 9.74, 1.96], [10.64, 0.78, 1.73], [3.02, 9.97, 11.08], [9.17, 2.54, 9.47], [7.99, 8.11, 5.2], [3.45, 7.02, 3.07], [5.12, 8.71, 9.5], [3.49, 2.25, 3.53], [10.63, 8.59, 4.99], [7.22, 10.34, 9.24], [3.83, 7.44, 7.37], [1.11, 1.68, 2.62], [1.03, 8.1, 6.67], [7.28, 5.2, 5.92], [3.05, 3.08, 6.22], [5.44, 7.1, 5.19], [0.86, 2.58, 0.1], [5.83, 8.13, 2.56], [9.58, 9.56, 10.13], [1.44, 1.19, 5.25], [4.88, 4.85, 7.01], [11.04, 8.23, 2.22], [0.31, 10.08, 8.85], [7.56, 3.24, 11.57], [6.99, 10.8, 1.9], [2.58, 3.22, 9.26], [4.59, 4.72, 4.02], [6.69, 0.14, 6.94], [9.47, 7.43, 0.04], [5.73, 9.49, 6.97], [4.37, 5.46, 1.06], [8.4, 8.06, 2.59], [4.86, 2.29, 8.02], [9.08, 10.62, 3.45], [9.27, 11.79, 8.62], [0.09, 8.84, 11.27], [6.96, 4.53, 9.0], [4.42, 7.91, 0.09], [4.74, 11.39, 8.8], [0.39, 2.99, 7.12], [8.31, 1.87, 2.14], [11.66, 10.98, 3.88], [11.65, 1.47, 9.11], [11.46, 11.56, 6.8], [9.99, 9.02, 7.54], [1.49, 8.86, 3.7], [9.72, 10.1, 1.0], [3.34, 2.94, 0.8], [9.03, 10.97, 6.02], [10.82, 0.02, 11.01], [5.73, 1.38, 0.8], [9.23, 5.14, 10.47], [5.1, 3.64, 10.75], [10.13, 2.88, 0.06], [0.97, 3.78, 4.69]]}}, "density": {"method": "The volume that VASP's r²SCAN gave after the learned potential's quench.", "known_error": "Against 31 measured amorphous metals it was 3% high on average, and its root-mean-square error in a change was 9%.", "g_per_cm3": 17.0}, "resistivity": {"method": "Calculated by the Kubo–Greenwood formula, in r²SCAN without spin, by our plane-wave PAW DFT code, at 500 eV on a shifted 3×3×3 mesh. The formula's delta function is broadened to a half-width of 0.1 eV at 1/e of its height. The conductivity is averaged over the axes. The structure is VASP's relaxed one, with no thermal motion, so the temperature enters only by the Fermi function. Spin–orbit coupling, localisation beyond the cell, and a real sample's impurities, voids and surfaces are left out.", "known_error": "It narrowly missed our bar on 93 measured amorphous metals with under 40% of Mn, Fe and Co. It was about 10% low on average, and the root-mean-square error of the logarithm was 26% (32% among films), against 53% for one constant. By a split made afterwards, the 71 that are based on transition metals give 21% against 28%, with 83% of clearly different pairs in the right order, where our bar is 85%. All ten that measure over 300 µΩ cm came out at 0.4 to 0.7 of that. Only one of the 93 held nitrogen, and none was a boride or phosphide of an early transition metal.", "cautions": ["Some of these results are doubtful; see the notes after them."], "at_300_k_microohm_cm": 152.0, "at_other_broadenings_microohm_cm": {"0.05 eV": 155.0, "0.2 eV": 148.0, "0.4 eV": 142.0}, "notes_on_the_results": {"cautions": ["In this cell, the program found no broadening at which the conductivity is level at 300 K.", "Among the checked alloys that were calculated at 100 to 200 µΩ cm, one constant did as well as this method (22%), so a small difference from another such alloy may not be real."]}}, "density_of_states": {"method": "Our sums over the same levels, in r²SCAN without spin, by our plane-wave PAW DFT code, each broadened by exp(−x²/s²) with s = 0.15 eV, and counting both spins.", "known_error": "It wasn't checked against measurements. A measured Sommerfeld coefficient is larger than the bare one, by the electrons' coupling to vibrations and spins.", "at_the_fermi_level_per_ev_and_atom": 0.72}, "run_times": ["r²SCAN ground state and Kubo–Greenwood sums in our DFT code (100 atoms): 393 s on 16 vCPUs (AMD EPYC)."]}